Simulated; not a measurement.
{"formula": "Y3MnS6", "space_group": "Cmc2_1", "property": "effective masses", "method": {"name": "r²SCAN without spin–orbit coupling or phonons, as the bare bands' conductivity masses, averaged over each edge's carriers at 300 K", "program": "The DFT code and BoltzTraP2 26.3.1"}, "notes": ["A carrier's mass is the harmonic mean over directions.", "The distance to the next band is the least at one k-point, among the states within 0.1 eV of the edge.", "The masses are averaged over magnetic domains.", "The moments are held in their order, which a real crystal may have lost at 300 K. Another order, even of nearly the same energy, can halve or double a heavy mass.", "The remaining notes are on the crystal's structure and ground state.", "r²SCAN can choose the wrong magnetic order, or give one to a crystal that really has none."], "caution": "Some of these results are doubtful; see the notes after them.", "values": {"electron_mass_mₑ": 6.3, "electron_masses_by_direction_mₑ": {"along c": 4.2, "along a": 4.7, "along b": 42}, "electron_density_of_states_mass_mₑ": 7.1, "effective_density_of_conduction_states_at_300_K_per_cm3": 4.7e+20, "distance_to_the_next_conduction_band_of_its_spin_eV": 0.0, "hole_mass_mₑ": 8.8, "hole_masses_by_direction_mₑ": {"along b": 4.3, "along c": 12, "along a": 41}, "hole_density_of_states_mass_mₑ": 9.1, "effective_density_of_valence_states_at_300_K_per_cm3": 6.9e+20, "distance_to_the_next_valence_band_of_its_spin_eV": 0.01}, "structure": {"cell": {"a": 10.475, "b": 13.359, "c": 6.549}, "sites": [["Y", "4a", 0, 0.0983, 0], ["Y", "8b", 0.1809, 0.4024, 0.0779], ["Mn", "4a", 0, 0.2979, 0.6122], ["S", "4a", 0, 0.2786, 0.2604], ["S", "4a", 0, 0.4611, 0.7644], ["S", "8b", 0.1636, 0.0278, 0.2889], ["S", "8b", 0.1623, 0.233, 0.7971]], "relaxed_in": "r²SCAN", "starting_structure": "a calculated one from the Alexandria database"}, "ground_state": {"method": "r²SCAN", "program": "dft", "energy_above_hull_meV_per_atom": 83, "magnetic_order": "antiferromagnetic"}, "notes_on_the_results": {"notes": ["The gap of these bands, 0.20 eV, is well under HSE06's, 0.83, but HSE06 can overstate the gaps of such compounds, so either may be the nearer.", "The real crystal may be a metal, without these band edges.", "The magnetic cell is twice as large as the crystal's primitive cell. That folds the bands, so the next band can be the same one, brought from another wavevector.", "The remaining notes are on the crystal's structure and ground state.", "Calculated moments can open a gap as narrow as this crystal's in one that is really a metal, as r²SCAN's do in TaSe₂, though a real gap may also be wider."], "on_the_method": {"known_error": "We have no test on magnets or on bands as narrow as its electrons' and holes', whose masses depend strongly on the functional, and whose real carriers often hop as small polarons."}}, "run_times": {"this_property": ["r²SCAN single point with band energies, 10 runs (40 atoms, 126 k-points, spin-polarised): from 3.2 min (bands at 2 k-points) to 8.0 min (bands at 160 k-points) on 16 vCPUs (AMD EPYC), summing to 62 min.", "BoltzTraP2, band interpolation and Boltzmann transport (40 atoms, 16 bands, 664 irreducible k-points): 29 s on 4 vCPUs (Intel Xeon).", "Together these used 17 vCPU-hours."]}}